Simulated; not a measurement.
{"formula": "CaHgSn", "space_group": "P6_3mc", "property": "electron–phonon coupling and superconductivity", "method": {"name": "Harmonic phonons and their coupling to the electrons by linear response in r²SCAN, without spin–orbit coupling, and then the isotropic Eliashberg equations, with an assumed μ* of 0.13, the conventional value (arXiv:cond-mat/9604124), which we take at the phonons' root mean square energy", "program": "dft", "known_error": "In our tests on 39 superconductors it gave 0.3 to 5.5 times the measured transition temperature, and typically 1.3 times, on 20 its λ was typically 1.5 times the value inferred from experiment, and a few metals that hardly superconduct, or don't, got transitions of up to 12 K."}, "notes": ["The mesh of phonons stands for a supercell 15 Å wide. The electrons' smearing of 0.4 eV, with which the phonons were calculated, can hide a weak charge-density wave. For the sums over the Fermi surface, the phonons and their coupling were interpolated onto a much denser mesh.", "Spin–orbit coupling is left out, which may matter with Hg.", "A transition temperature of zero means that none was found down to 0.1 K."], "caution": "Some of these results are doubtful; see the notes after them.", "structure": {"cell": {"a": 4.834, "c": 7.809}, "sites": [["Ca", "2a", 0, 0, 0], ["Hg", "2b", "1/3", "2/3", 0.1854], ["Sn", "2b", "1/3", "2/3", 0.7873]], "relaxed_in": "r²SCAN", "starting_structure": "a calculated one from the Materials Project"}, "values": {"electron_phonon_coupling_lambda": 0.18, "lambda_by_the_element_that_moves": {"Ca": 0.04, "Hg": 0.08, "Sn": 0.06}, "three_lowest_branches_share_of_lambda_percent": 32, "most_strongly_coupled_share_of_the_zone_that_gives_half_of_lambda_percent": 15, "superconducting_temperature_K": 0.0, "superconducting_temperature_at_other_mu_star_K": {"0.10": 0, "0.16": 0}, "superconducting_temperature_anisotropic_K": 0.0, "sommerfeld_coefficient_with_phonon_enhancement_mJ_per_K2_per_mol_of_formula_units": 1.1, "states_of_both_spins_at_fermi_level_per_eV_per_atom": 0.13, "plasma_energy_eV": 1.6, "root_mean_square_fermi_speed_1e6_m_per_s": 0.44, "coupling_weighted_logarithmic_mean_phonon_energy_meV": 8.9, "coupling_weighted_root_mean_square_phonon_energy_meV": 12, "lambda_times_mean_square_phonon_energy_meV2": 28, "phonon_energy_below_which_half_of_lambda_lies_meV": 8.6, "highest_phonon_energy_meV": 24}, "ground_state": {"method": "r²SCAN", "program": "dft", "energy_above_hull_meV_per_atom": 0, "magnetic_order": "none"}, "notes_on_the_results": {"notes": ["With an eighth of the points on the mesh for the Fermi surface, λ comes out 2% lower. The density of states on the mesh for the Fermi surface is 4% above the converged one, so λ is probably about as much too high. The figure that is given for the states at the Fermi level is the converged one, and not the mesh's. The phonons' own mesh wasn't refined. At q = (0.5, 0, 0) and q = (0.5, 0, 0.5) in the reciprocal axes of the cell that is given, where a distortion would double the primitive cell, the phonons are merely interpolated, so an instability there could be missed."]}, "run_times": {"this_property": ["r²SCAN single point, 2 runs (6 atoms): 5 s (75 k-points) and 12 s (700 k-points) on 4 vCPUs (AMD EPYC).", "r²SCAN relaxation (6 atoms, 320 k-points, 2 steps): 11 s on 4 vCPUs (AMD EPYC).", "r²SCAN DFPT electron–phonon coupling with its ground state, Boltzmann resistivity and Eliashberg equations (6 atoms, 144 k-points, 18-point q-mesh, 3,888-point fine k- and q-mesh): 18 min on 16 vCPUs (AMD EPYC).", "Together these used 4.8 vCPU-hours."]}}